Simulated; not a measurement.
{"formula": "ThRuAl", "space_group": "Pnma", "property": "plasma frequency and Fermi velocity", "method": {"name": "r²SCAN", "program": "The DFT code and BoltzTraP2 26.3.1", "known_error": "In our tests on 28 metals, its plasma frequencies missed the measured ones by 13% in the median and were mostly too high, most of all in the magnets Fe and FeSn, at 1.7 and 2.6 times the measured."}, "notes": ["BoltzTraP2 interpolated the bands from 385 irreducible k-points. The sums over the Fermi surface are at 300 K, without spin–orbit coupling. The plasma frequency is Drude's, unscreened. All electrons are taken to have one mean free path λ, which isn't calculated. Correlations that make electrons heavier are left out."], "structure": {"cell": {"a": 6.934, "b": 4.196, "c": 8.305}, "sites": [["Th", "4c", 0.0393, 0.25, 0.1819], ["Ru", "4c", 0.2538, 0.25, 0.8746], ["Al", "4c", 0.1258, 0.25, 0.5553]], "relaxed_in": "r²SCAN", "starting_structure": "a calculated one from the Alexandria database"}, "values": {"plasma_frequency_eV": 3.33, "rms_fermi_velocity_1e5_m_per_s": 4.27, "resistivity_times_mean_free_path_1e-16_ohm_m2": 20.1, "lowest_plasma_frequency_eV": 2.05, "highest_plasma_frequency_eV": 3.88, "resistivity_times_mean_free_path_along_best_axis_1e-16_ohm_m2": 15.1, "resistivity_times_mean_free_path_along_worst_axis_1e-16_ohm_m2": 45.8}, "ground_state": {"method": "r²SCAN", "program": "dft", "energy_above_hull_meV_per_atom": 0, "magnetic_order": "none"}, "notes_on_the_results": {"notes": ["The plasma frequency is 3.88 eV along b, 3.74 along a and 2.05 along c, with a root mean square of 3.33. On their own k-mesh, these sums have 0.47 states per eV and atom at the Fermi level.", "The resistivity times λ is 15.1 × 10⁻¹⁶ Ω m² along b, 16.4 along a and 45.8 along c, with a harmonic mean of 20.1."]}, "run_times": {"this_property": ["r²SCAN single point with band energies, 5 runs (12 atoms, 200 k-points): from 13 s (bands at 385 k-points) to 26 s (bands at 320 k-points) on 16 vCPUs, summing to 96 s.", "BoltzTraP2, band interpolation and Boltzmann transport, 3 runs (12 atoms, 6 bands): from 2 s (69 irreducible k-points) to 3 s (385 irreducible k-points) on 4 vCPUs (AMD EPYC), summing to 7 s.", "Together these used 26 vCPU-minutes."]}}